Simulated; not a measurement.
{"formula": "Ag2AlBSe4", "space_group": "I-4", "property": "surface energy and band edges", "of": {"face": "(1 0 1)", "terminations": ["Ag, with Se at 0.45 Å beneath it as cut", "Se, with B at 0.39 Å beneath it as cut"]}, "method": {"name": "r²SCAN on a slab, with HSE06 for the band edges that are marked so", "program": "dft", "known_error": "In our tests on ten faces, ionisation energies were on average 0.4 eV off in HSE06 and 0.8 in r²SCAN, and up to 1.1 and 1.7 too low (MgO), and seven faces' affinities 0.3 and 0.4 eV off on average, and up to 0.9 and 1.2; the surface energy is untested."}, "notes": ["The cut breaks 8.7 Ag–Se (2.62 to 2.70 Å) and 2.9 B–Se (2.08 Å) bonds per nm², for the two new faces together.", "The slab's two sides differ, so its energy and stress are their means, and any pair of numbers is in the order of the terminations.", "The slab is bare and stoichiometric. A learned potential (PET-OMat) chose its cut and starting positions, from which r²SCAN relaxed it, with its middle held. A reconstruction may have been missed.", "The remaining notes are on the crystal's structure and ground state.", "r²SCAN puts Cu's and Ag's filled d levels too high, so such a compound's gap is typically 0.6 to 1.1 eV too narrow, and can close."], "values": {"mean_surface_energy_J_per_m2": 0.29, "ionisation_energy_eV": [5.49, 5.9], "electron_affinity_eV": [3.7, 4.1], "ionisation_energy_hse06_eV": [5.84, 6.28], "electron_affinity_hse06_eV": [3.48, 3.92], "mean_tensile_surface_stress_averaged_over_directions_N_per_m": 0.3, "outer_atoms_move_out_from_slab_middle_A": [{"Ag": -0.69}, {"Se": -0.25}]}, "structure": {"cell": {"a": 5.87, "c": 10.145}, "sites": [["Ag", "2a", 0, 0, 0], ["Ag", "2c", 0, 0.5, 0.25], ["Al", "2b", 0, 0, 0.5], ["B", "2d", 0, 0.5, 0.75], ["Se", "8g", 0.191, 0.2773, 0.635]], "relaxed_in": "r²SCAN", "starting_structure": "a calculated one from the Alexandria database", "slab": {"atoms": 32, "thickness_A": 20.3, "surface_cell": {"a": 5.87, "b": 6.55, "gamma": 116.6}}}, "ground_state": {"method": "r²SCAN", "program": "dft", "energy_above_hull_meV_per_atom": 37, "magnetic_order": "none"}, "notes_on_the_results": {"notes": ["Relaxing forms new Ag–Ag bonds of 2.85 Å."]}, "run_times": {"this_property": ["The learned potential PET-OMat, first guess at the structure, which DFT may not use (8 atoms): 7 s on 4 vCPUs (Intel Xeon).", "The learned potential PET-OMat, screening and relaxations of candidate slabs, 3 runs (at most 128 atoms): from 93 s (1 face) to 9.1 min (14 faces) on 16 vCPUs (AMD EPYC), summing to 13 min.", "r²SCAN single point, 10 runs (cell with vacuum): from 17 s (48 atoms, 3 k-points) to 84 s (72 atoms, 8 k-points) on 16 vCPUs (AMD EPYC), summing to 7.0 min.", "r²SCAN single point, 5 runs: from 20 s (8 atoms, 96 k-points) to 37 s (24 atoms, 6 k-points, cell with vacuum) on 4 vCPUs (AMD EPYC), summing to 2.4 min.", "r²SCAN relaxation in a fixed cell, 6 runs (cell with vacuum): from 26 s (24 atoms, 9 k-points, 5 steps) to 2.1 min (72 atoms, 6 k-points, 7 steps) on 16 vCPUs (AMD EPYC), summing to 6.0 min.", "r²SCAN single point with band energies, 3 runs (cell with vacuum): from 77 s (32 atoms, 16 k-points, bands at 29 k-points) to 3.4 min (72 atoms, 8 k-points, bands at 22 k-points) on 16 vCPUs (AMD EPYC), summing to 6.1 min.", "r²SCAN single point with band energies (8 atoms, 4×4×4 k-mesh, bands at 1 k-point): 12 s on 4 vCPUs (AMD EPYC).", "HSE06 single point with band energies (8 atoms, 4×4×4 k-mesh, bands at 1 k-point): 25 s on 16 vCPUs (AMD EPYC).", "HSE06 single point, 3 runs (cell with vacuum): from 5.0 min (24 atoms, 6 k-points) to 18 min (48 atoms, 3 k-points) on 16 vCPUs (AMD EPYC), summing to 31 min.", "Together these used 17 vCPU-hours.", "These runs were for 3 cuts of its faces together."]}}